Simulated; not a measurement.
{"formula": "La2Rh3Al9", "space_group": "C2/c", "property": "plasma frequency and Fermi velocity", "method": {"name": "r²SCAN", "program": "The DFT code and BoltzTraP2 26.3.1", "known_error": "In our tests on 28 metals, its plasma frequencies missed the measured ones by 13% in the median and were mostly too high, most of all in the magnets Fe and FeSn, at 1.7 and 2.6 times the measured."}, "notes": ["BoltzTraP2 interpolated the bands from 927 irreducible k-points. The sums over the Fermi surface are at 300 K, without spin–orbit coupling. The plasma frequency is Drude's, unscreened. All electrons are taken to have one mean free path λ, which isn't calculated. Correlations that make electrons heavier are left out."], "structure": {"cell": {"a": 13.334, "b": 7.621, "c": 10.653, "beta": 114.83}, "sites": [["La", "8f", 0.1687, 0.083, 0.2489], ["Rh", "4c", 0.25, 0.25, 0], ["Rh", "8f", 0.085, 0.2443, 0.5008], ["Al", "4e", 0, 0.3736, 0.25], ["Al", "8f", 0.0597, 0.0874, 0.9271], ["Al", "8f", 0.0965, 0.4163, 0.0429], ["Al", "8f", 0.1016, 0.3191, 0.7472], ["Al", "8f", 0.2236, 0.4185, 0.4316]], "relaxed_in": "r²SCAN", "starting_structure": "a calculated one from the Alexandria database"}, "values": {"plasma_frequency_eV": 2.93, "rms_fermi_velocity_1e5_m_per_s": 3.85, "resistivity_times_mean_free_path_1e-16_ohm_m2": 23.6, "lowest_plasma_frequency_eV": 2.17, "highest_plasma_frequency_eV": 3.42, "resistivity_times_mean_free_path_along_best_axis_1e-16_ohm_m2": 18.1, "resistivity_times_mean_free_path_along_worst_axis_1e-16_ohm_m2": 37.6}, "ground_state": {"method": "r²SCAN", "program": "dft", "energy_above_hull_meV_per_atom": 0, "magnetic_order": "none"}, "notes_on_the_results": {"notes": ["The plasma frequency is 3.42 eV along b, 3.06 at 2° from a and 2.17 at 2° from the normal to the ab plane, with a root mean square of 2.93. On their own k-mesh, these sums have 0.39 states per eV and atom at the Fermi level.", "The resistivity times λ is 18.1 × 10⁻¹⁶ Ω m² along b, 22.1 at 2° from a and 37.6 at 2° from the normal to the ab plane, with a harmonic mean of 23.6."]}, "run_times": {"this_property": ["r²SCAN single point with band energies, 8 runs (28 atoms, 100 k-points): from 30 s (bands at 44 k-points) to 1.7 min (bands at 464 k-points) on 16 vCPUs, summing to 8.2 min.", "BoltzTraP2, band interpolation and Boltzmann transport, 4 runs (28 atoms, 7 bands): from 5 s (44 irreducible k-points) to 5 s (927 irreducible k-points) on 4 vCPUs (Intel Xeon), summing to 20 s.", "Together these used 2.2 vCPU-hours."]}}